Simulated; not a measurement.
{"formula": "Zr2IrSi2", "space_group": "P4/mbm", "property": "plasma frequency and Fermi velocity", "method": {"name": "r²SCAN", "program": "The DFT code and BoltzTraP2 26.3.1", "known_error": "In our tests on 28 metals, its plasma frequencies missed the measured ones by 13% in the median and were mostly too high, most of all in the magnets Fe and FeSn, at 1.7 and 2.6 times the measured."}, "notes": ["BoltzTraP2 interpolated the bands from 135 irreducible k-points. The sums over the Fermi surface are at 300 K, without spin–orbit coupling. The plasma frequency is Drude's, unscreened. All electrons are taken to have one mean free path λ, which isn't calculated. Correlations that make electrons heavier are left out."], "structure": {"cell": {"a": 6.262, "c": 4.238}, "sites": [["Zr", "4g", 0.1689, 0.6689, 0], ["Ir", "2b", 0, 0, 0.5], ["Si", "4h", 0.3646, 0.8646, 0.5]], "relaxed_in": "r²SCAN", "starting_structure": "a calculated one from the Alexandria database"}, "values": {"plasma_frequency_eV": 2.28, "rms_fermi_velocity_1e5_m_per_s": 2.71, "resistivity_times_mean_free_path_1e-16_ohm_m2": 28.0, "lowest_plasma_frequency_eV": 1.72, "highest_plasma_frequency_eV": 3.12, "resistivity_times_mean_free_path_along_best_axis_1e-16_ohm_m2": 16.4, "resistivity_times_mean_free_path_along_worst_axis_1e-16_ohm_m2": 43.2}, "ground_state": {"method": "r²SCAN", "program": "dft", "energy_above_hull_meV_per_atom": 13, "magnetic_order": "none"}, "notes_on_the_results": {"notes": ["The plasma frequency is 1.72 eV in the ab plane and 3.12 along c, with a root mean square of 2.28. On their own k-mesh, these sums have 0.45 states per eV and atom at the Fermi level.", "The resistivity times λ is 43.2 × 10⁻¹⁶ Ω m² in the ab plane and 16.4 along c, with a harmonic mean of 28.0."]}, "run_times": {"this_property": ["r²SCAN single point with band energies (10 atoms, 300 k-points, bands at 58 k-points): 16 s on 4 vCPUs (AMD EPYC).", "r²SCAN single point with band energies, 2 runs (10 atoms, 300 k-points): 8 s (bands at 135 k-points) and 12 s (bands at 320 k-points) on 16 vCPUs (AMD EPYC).", "BoltzTraP2, band interpolation and Boltzmann transport, 2 runs (10 atoms, 3 bands): 2 s (58 irreducible k-points) and 3 s (135 irreducible k-points) on 4 vCPUs (AMD EPYC).", "Together these used 6.7 vCPU-minutes."]}}